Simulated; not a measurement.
{"formula": "KNa4Cu3Cl12", "space_group": "Im-3", "property": "electric field gradients and quadrupole couplings", "method": {"name": "r²SCAN", "program": "dft", "known_error": "In our tests on 74 crystals, none a known magnet or with a U, 83 quadrupole couplings lay typically 10% from the measured ones, but small ones can be far off, and in four salts with nearly degenerate d orbitals Fe's Mössbauer splittings were mostly 1.6 to 3 times too large."}, "notes": ["The gradients are for atoms at rest. Vzz is the tensor's principal value of largest size. A coupling is the size of eQVzz/h, for the isotope's tabulated quadrupole moment Q (Stone, IAEA, INDC(NDS)-0833, 2021).", "The gradients are those of the magnetic state, whose order, uneven filling of the orbitals or slight distortion can give a site a gradient or an asymmetry that the structure's symmetry forbids. Where it makes a site's atoms differ, the largest is given. An NQR line leaves out the hyperfine field of that order, which would split it.", "The remaining notes are on the crystal's structure and ground state.", "Without a U, r²SCAN can turn an insulating oxide or halide with moments into a metal.", "r²SCAN can give a metal moments that are too large, or that the real one lacks, and can choose the wrong order."], "caution": "Some of these results are doubtful; see the notes after them.", "values": {"sites": {"K": {"Vzz_1e21_V_per_m2": 0.0}, "Na": {"Vzz_1e21_V_per_m2": 0.37, "asymmetry": 0.0, "isotope": "23Na", "quadrupole_coupling_size_MHz": 0.933, "highest_NQR_line_MHz": 0.466}, "Cu": {"Vzz_1e21_V_per_m2": -10.3, "asymmetry": 0.04, "Vzz_axis": "along ⟨100⟩", "isotope": "63Cu", "quadrupole_coupling_size_MHz": 54.8, "highest_NQR_line_MHz": 27.4}, "Cl": {"Vzz_1e21_V_per_m2": 17.2, "asymmetry": 0.31, "isotope": "35Cl", "quadrupole_coupling_size_MHz": 33.9, "highest_NQR_line_MHz": 17.2}}}, "structure": {"cell": {"a": 9.829}, "sites": [["K", "2a", 0, 0, 0], ["Na", "8c", 0.25, 0.25, 0.25], ["Cu", "6b", 0, 0.5, 0.5], ["Cl", "24g", 0, 0.1586, 0.3354]], "relaxed_in": "r²SCAN", "starting_structure": "a calculated one from the Alexandria database"}, "ground_state": {"method": "r²SCAN", "program": "dft", "energy_above_hull_meV_per_atom": 54, "magnetic_order": "ferromagnetic", "kind_of_order_is_decided_in_this_method": false}, "notes_on_the_results": {"notes": ["Among the atoms of Cu, Vzz lies along 3 different directions.", "By Löwdin's projections, Cu's d orbitals hold 9.40 electrons, and dxy + dx²−y² − (dxz + dyz)/2 − dz² is −0.52, with z along the axis of Vzz. These counts move charge from anions to cations, so they compare only between sites with like neighbours, and to about 0.03 electron. A positive imbalance makes Vzz more positive, but uneven p orbitals, which aren't counted, often outweigh it.", "At Na and Cl, a coarser mesh of k-points may change the gradient by up to a quarter, or by 0.04 × 10²¹ V/m² where it is small.", "The remaining notes are on the crystal's structure and ground state.", "The magnetic order is undecided, since the lowest states are too close to rank with confidence.", "The ground state's Fermi level lies less than 0.1 eV above a gap of about 0.5 eV, with 2 electrons between them for every 20 atoms, and less than 0.1 eV below a gap of about 0.9 eV, with 1 hole between them for every 20 atoms."]}, "run_times": {"this_property": ["r²SCAN single point with electric field gradients, 2 runs (20 atoms, spin-polarised): 30 s (6×6×6 k-mesh) and 70 s (8×8×8 k-mesh) on 16 vCPUs (Intel Xeon).", "r²SCAN single point (20 atoms, 6×6×6 k-mesh, spin-polarised): 37 s on 16 vCPUs (Intel Xeon).", "Together these used 37 vCPU-minutes."]}}